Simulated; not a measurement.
{"material": "Pnma YF₃(111) on Fm-3m Rh(110)", "what": "A dielectric film's permittivity, and the inverse capacitance of its ideal interface, calculated in r²SCAN+rVV10", "check_against_measurements": "The interface capacitance from this method failed its check against measurements, so it is only an ideal, abrupt interface's and shouldn't be taken for a real device's. On six measured capacitors it did worse than guessing, being about 60 m²/F too low for two of amorphous Al₂O₃, for which sapphire stood in, and from 7 too low to 9 too high for the others. The permittivities were far better than guessing, but also missed the bars that were set beforehand: the static one through a few crystals with soft modes, and the electronic one narrowly.", "cell": {"method": "Both lattices are from r²SCAN+rVV10 in VASP, and the electrode is strained to fit the film. This is the pair's smallest fit, whose faces needn't be those that would grow. The learned potential PET-MAD, with D3's dispersion, relaxed 32 placings and chose the endings and how the two lie. r²SCAN+rVV10 in our DFT code then relaxed the stack to 0.01 eV/Å, within any symmetry that it nearly had, and with the electrode's last 3 Å held where that potential left it. The DFT runs have no spin. It wasn't searched for unstable modes, and nothing tests whether the two would react.", "film": {"bulk_lattice_lengths_A": [6.37, 6.835, 4.34], "atoms": 112, "thickness_between_outer_atoms_A": 22.0, "plane_at_the_interface_before_relaxing": "2 F"}, "electrode": {"bulk_lattice_lengths_A": [3.795, 3.795, 3.795], "atoms": 48, "thickness_between_outer_atoms_A": 9.2, "plane_at_the_interface_before_relaxing": "6 Rh", "strain_in_the_plane": "+1.8% and −4.4%"}, "shortest_distance_across": "2.22 Å, from the electrode's Rh to the film's F"}, "definitions": "The permittivity is along the film's normal. For a film of thickness t, 1/C per area is t/(ε ε₀) plus this one interface's inverse capacitance, and a capacitor's other interface adds its own. t counts from where the film would begin if all its atoms had the density of its middle, and each Å by which that plane is moved into the film adds 11.29/ε m²/F. A negative value only means that the film acts thinner than t. The added oxide thickness is the same quantity in Å of SiO₂. The electrode's imperfect screening is included. A small part of that, the Fermi level's rise within its bands, was worked out from its levels outside the program. Here t counts from 1.47 Å above the electrode's highest atom. Our DFT code's own output counts t from the input's dielectric_boundary, midway between the two sides, and lacks that small part, so it prints another value.", "with_relaxed_ions": {"method": "r²SCAN+rVV10, on 4×4 k-points with 0.15 eV of Gaussian smearing. A charged sheet over the film draws in 3×10¹² electrons per cm², and the values come from a straight line through the potential's change in the film. The ions relax in its field, at 0 K, with the film free along its normal and in shear but clamped in its plane. Constant forces cancel those that the first relaxation left.", "program": "Our DFT code (PAW, 500 eV)", "known_error": "The permittivity was a median of 4% from measurements at room temperature, on 39 crystals, but four of the five measured above 30 came out 18 to 110% too high. The inverse capacitance failed its check, and in trials on about 40 stacks a thicker film, a tighter relaxation or an electrode's finer k-mesh moved it by up to 0.8 m²/F, but for one that then fell into another structure.", "warnings": ["Some of these results are doubtful; see the notes after them."], "errors_from_the_lines_bend_and_any_leak_alone": {"permittivity": 0.2, "inverse_capacitance_m2_per_F": 0.2}, "static_permittivity": 11.4, "inverse_interface_capacitance_m2_per_F": 0.9, "added_oxide_thickness_A": 0.3, "notes_on_the_results": {"warnings": ["The gate stack's results may be inaccurate because the permittivity varies by 1.7% near the middle of the film. Use a thicker film of one material."]}}, "with_frozen_ions": {"method": "r²SCAN+rVV10, on 4×4 k-points with 0.15 eV of Gaussian smearing. A charged sheet over the film draws in 3×10¹² electrons per cm², and the values come from a straight line through the potential's change in the film. The ions are frozen.", "program": "Our DFT code (PAW, 500 eV)", "known_error": "The permittivity was 5% too high on average, against 36 measured crystals. This inverse capacitance wasn't compared with measurements. A k-mesh twice as fine moved it by up to 0.3 m²/F on ten electrodes. VASP repeated it within 0.5 on five of the six stacks that had a value in both codes.", "errors_from_the_lines_bend_and_any_leak_alone": {"permittivity": 0.0009, "inverse_capacitance_m2_per_F": 0.02}, "electronic_permittivity": 2.57, "inverse_interface_capacitance_m2_per_F": 1.5, "added_oxide_thickness_A": 0.5}, "bulk_crystal": {"method": "The dielectric response of the film's bulk crystal in r²SCAN+rVV10, along the film's normal, at 0 K and in a fixed cell", "program": "our DFT code", "known_error": "Against measurements, the electronic value was 5% too high on average (41 crystals). The static one was a median of 5% off (43), but up to 60% too high where a mode is soft, and over three times too high in rutile.", "pressure_at_this_lattice_GPa": 0.1, "static_permittivity": 11.2, "electronic_permittivity": 2.57}, "structure": {"about": "As relaxed above. The first 112 atoms are the film's.", "cell_in_the_plane_A": [[7.708, 0.0], [2.443, 7.719]], "symbols": "F F F F Y F F Y Y F F Y F F F F F F F F Y F F Y Y F F Y F F F F F F F F Y F F Y Y F F Y F F F F F F F F Y F F Y Y F F Y F F F F F F F F Y F F Y Y F F Y F F F F F F F F Y F F Y Y F F Y F F F F F F F F Y F F Y Y F F Y F F F F Rh Rh Rh Rh Rh Rh Rh Rh Rh Rh Rh Rh Rh Rh Rh Rh Rh Rh Rh Rh Rh Rh Rh Rh Rh Rh Rh Rh Rh Rh Rh Rh Rh Rh Rh Rh Rh Rh Rh Rh Rh Rh Rh Rh Rh Rh Rh Rh", "positions_A": "6.05 4.70 38.92; 2.84 6.96 38.63; 6.06 1.57 38.35; 3.85 3.24 38.31; 4.08 5.35 37.89; 1.95 1.37 37.74; 5.91 6.89 37.86; 7.48 5.23 37.41; 4.11 1.28 37.26; 8.26 7.23 37.03; 2.00 4.86 37.09; 7.66 0.87 37.00; 7.89 3.17 36.66; 5.54 4.64 36.32; 3.76 6.86 36.25; 5.80 1.89 35.82; 3.44 2.82 35.75; 7.86 5.37 35.24; 3.74 0.08 35.23; 1.26 1.45 35.11; 1.56 3.66 34.77; 9.55 7.45 34.60; 3.40 5.01 34.55; 5.11 3.48 34.33; 4.02 7.17 34.03; 5.72 5.64 33.84; 7.30 3.16 33.74; 7.59 6.96 33.60; 5.40 1.49 33.28; 3.03 2.86 33.20; 9.01 5.21 33.07; 3.28 0.18 32.66; 0.96 1.11 32.56; 5.40 3.75 32.10; 3.67 6.11 32.01; 9.01 7.50 31.88; 6.83 2.03 31.57; 7.10 5.83 31.46; 8.67 3.35 31.35; 2.66 1.81 31.18; 9.30 5.49 30.83; 3.29 3.95 30.66; 4.85 1.49 30.55; 5.14 5.29 30.43; 5.40 7.54 30.12; 0.59 1.19 30.01; 6.57 3.57 29.90; 3.29 6.22 29.47; 8.67 7.14 29.37; 2.95 2.08 28.93; 8.94 4.44 28.83; 6.56 5.83 28.72; 4.38 0.36 28.41; 4.66 4.16 28.28; 6.23 1.69 28.19; 0.22 0.15 28.00; 6.86 3.83 27.65; 0.84 2.29 27.47; 4.85 7.54 27.38; 2.69 3.61 27.25; 2.95 5.87 26.94; 8.29 7.25 26.83; 4.12 1.90 26.73; 8.55 4.55 26.28; 6.23 5.48 26.19; 0.51 0.41 25.75; 6.49 2.77 25.65; 4.13 4.16 25.53; 4.38 6.41 25.23; 2.22 2.49 25.11; 3.79 0.02 25.00; 7.93 6.20 24.82; 4.42 2.16 24.47; 6.11 0.62 24.29; 2.41 5.87 24.20; 7.96 1.95 24.08; 8.22 4.20 23.76; 5.85 5.59 23.65; 1.68 0.23 23.55; 6.11 2.88 23.11; 3.79 3.79 23.00; 8.23 6.47 22.57; 4.06 1.11 22.46; 1.67 2.49 22.37; 1.94 4.74 22.04; 7.48 0.81 21.90; 3.79 6.06 21.84; 5.49 4.53 21.65; 1.97 0.49 21.31; 6.12 6.68 21.13; 7.68 4.22 21.01; 5.52 0.29 20.88; 5.81 2.52 20.60; 3.37 3.91 20.43; 9.37 6.30 20.36; 3.65 1.18 19.91; 1.33 2.11 19.84; 5.73 4.84 19.45; 4.00 7.06 19.37; 6.90 0.82 19.02; 7.18 3.09 18.83; 7.50 6.87 18.69; 9.05 4.44 18.63; 3.04 2.80 18.43; 9.68 6.51 18.14; 3.65 4.94 17.76; 5.19 2.65 17.98; 5.49 6.40 17.79; 3.36 0.84 17.39; 1.05 2.37 17.33; 6.80 4.65 17.25; 3.57 7.35 16.95; 4.81 6.99 6.00; 1.05 1.20 7.21; 4.81 6.99 8.59; 3.62 1.20 9.94; 4.81 7.00 11.23; 3.62 1.20 12.63; 4.81 6.99 13.96; 3.62 1.21 15.19; 2.25 6.99 6.00; 6.19 1.20 7.21; 2.24 6.99 8.59; 1.05 1.20 9.94; 2.24 6.99 11.24; 1.05 1.20 12.61; 2.24 7.00 13.98; 1.02 1.23 15.23; 2.31 3.13 6.00; 8.70 5.06 7.21; 2.30 3.13 8.59; 3.56 5.06 9.95; 2.30 3.13 11.24; 3.55 5.06 12.62; 2.29 3.13 13.98; 3.56 5.04 15.19; 7.38 6.99 6.00; 3.62 1.20 7.21; 7.38 6.99 8.59; 6.19 1.20 9.95; 7.38 6.99 11.24; 6.19 1.20 12.59; 7.38 7.00 13.97; 6.16 1.20 15.18; 7.45 3.13 6.00; 6.13 5.06 7.21; 7.44 3.13 8.59; 8.69 5.06 9.95; 7.44 3.13 11.22; 8.69 5.07 12.59; 7.45 3.11 13.94; 8.71 5.08 15.19; 4.88 3.13 6.00; 3.56 5.06 7.21; 4.87 3.13 8.59; 6.12 5.06 9.94; 4.87 3.13 11.23; 6.12 5.07 12.61; 4.87 3.14 13.96; 6.16 5.05 15.16"}, "run_times": ["structure search with the learned potential PET-MAD and D3 (160 atoms): 391 s on 16 vCPUs (AMD EPYC).", "r²SCAN+rVV10 relaxation of the stack in our DFT code (160 atoms): 426 s on 32 vCPUs (AMD EPYC).", "r²SCAN+rVV10 gating of the stack with frozen ions in our DFT code (160 atoms): 759 s on 32 vCPUs (AMD EPYC).", "r²SCAN+rVV10 gating of the stack with relaxed ions in our DFT code (160 atoms): 2,810 s on 60 vCPUs (Intel Xeon).", "r²SCAN+rVV10 dielectric response of the bulk crystal in our DFT code (16 atoms): 50 s on 16 vCPUs (AMD EPYC)."]}